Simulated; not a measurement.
{"formula": "MgB2C2", "space_group": "Cmce", "property": "Seebeck coefficient against doping and temperature", "of": {"carriers": "holes"}, "method": {"name": "Boltzmann equation at a constant relaxation time, on HSE06's bands with spin–orbit coupling, as our own script fitted them to its levels and r²SCAN's", "program": "The DFT code and BoltzTraP2 26.3.1"}, "notes": ["BoltzTraP2 interpolated the bands from 461 k-points that symmetry leaves distinct, and misses further points near the edges by about 4 meV.", "Each mass is that of one parabolic band with as many holes and the same conductivity or Seebeck coefficient.", "The values without an axis are for grains of all orientations side by side.", "While one sign of carrier conducts, the coefficient depends on how the relaxation time changes with energy, and not on its length. The second set of values has scattering in proportion to the density of states, which in doped crystals missed measurements by more, nearly always falling short, and sometimes had the wrong sign.", "The highest power factor is sought among the dopings of 10¹⁷ to 10²¹ per cm³ that give the coefficient the carriers' own sign, and leave the Fermi level within 0.5 eV of the gap.", "Doping only moves the Fermi level in the static crystal's bands, which is crude at 10²¹ per cm³. Phonon drag and polarons are left out, and whether the crystal can be so doped or so heated isn't calculated.", "The remaining notes are on the crystal's structure and ground state.", "The gap in r²SCAN is typically 20 to 30% too narrow, by our tests."], "caution": "Some of these results are doubtful; see the notes after them.", "structure": {"cell": {"a": 10.881, "b": 9.429, "c": 7.413}, "sites": [["Mg", "8d", 0.1523, 0, 0], ["Mg", "8f", 0, 0.221, 0.4893], ["B", "8e", 0.25, 0.0941, 0.25], ["B", "8f", 0, 0.0883, 0.2242], ["B", "16g", 0.1278, 0.1592, 0.7448], ["C", "8e", 0.25, 0.4267, 0.25], ["C", "8f", 0, 0.0795, 0.7696], ["C", "16g", 0.1245, 0.1746, 0.2238]], "relaxed_in": "r²SCAN", "starting_structure": "a calculated one from the Materials Project"}, "values": {"net_doping_per_cm3": [1e+18, 1e+19, 1e+20, 1e+21], "seebeck_coefficient_microvolt_per_K": {"300 K": [630, 433, 243, 79], "600 K": [713, 515, 318, 128], "900 K": [755, 557, 359, 166]}, "seebeck_coefficient_with_scattering_by_density_of_states_microvolt_per_K": {"300 K": [562, 365, 183, 87], "600 K": [677, 479, 286, 111], "900 K": [723, 524, 328, 136]}, "seebeck_coefficient_by_axis_microvolt_per_K": {"a": {"300 K": [670, 473, 280, 90], "600 K": [734, 536, 337, 136], "900 K": [768, 569, 371, 172]}, "b": {"300 K": [610, 412, 222, 66], "600 K": [695, 497, 300, 118], "900 K": [742, 544, 347, 159]}, "c": {"300 K": [665, 468, 277, 94], "600 K": [738, 539, 341, 141], "900 K": [770, 572, 373, 174]}}, "conductivity_over_relaxation_time_1e18_per_ohm_m_s": {"300 K": [0.049, 0.49, 4.8, 42], "600 K": [0.044, 0.44, 4.3, 40], "900 K": [0.041, 0.41, 4.0, 38]}, "conductivity_over_relaxation_time_by_axis_1e18_per_ohm_m_s": {"a": {"300 K": [0.033, 0.34, 3.5, 41], "600 K": [0.038, 0.38, 3.9, 40], "900 K": [0.038, 0.38, 3.8, 38]}, "b": {"300 K": [0.097, 0.96, 9.1, 63], "600 K": [0.073, 0.73, 7.1, 59], "900 K": [0.063, 0.63, 6.2, 55]}, "c": {"300 K": [0.018, 0.18, 1.9, 22], "600 K": [0.02, 0.2, 2.1, 22], "900 K": [0.021, 0.21, 2.1, 21]}}, "undoped_seebeck_coefficient_microvolt_per_K": {"900 K": -12}, "undoped_seebeck_coefficient_with_scattering_by_density_of_states_microvolt_per_K": {"900 K": -327}, "undoped_seebeck_coefficient_by_axis_microvolt_per_K": {"a": {"900 K": -297}, "b": {"900 K": 308}, "c": {"900 K": -71}}, "undoped_conductivity_over_relaxation_time_1e18_per_ohm_m_s": {"900 K": 0.00022}, "undoped_conductivity_over_relaxation_time_by_axis_1e18_per_ohm_m_s": {"a": {"900 K": 0.00028}, "b": {"900 K": 0.00027}, "c": {"900 K": 0.00012}}, "undoped_carriers_of_each_sign_per_cm3": {"900 K": 2700000000000000.0}, "fermi_level_below_the_valence_band_top_eV": {"300 K": [-0.12, -0.06, 0.0, 0.11], "600 K": [-0.3, -0.18, -0.06, 0.1], "900 K": [-0.5, -0.33, -0.14, 0.07]}, "conductivity_mass_in_electron_masses": {"300 K": [0.57, 0.57, 0.58, 0.67], "600 K": [0.64, 0.64, 0.65, 0.7], "900 K": [0.69, 0.7, 0.7, 0.74]}, "seebeck_mass_in_electron_masses": {"300 K": [2.9, 2.9, 3.0, 2.7], "600 K": [2.7, 2.7, 2.7, 2.5], "900 K": [2.5, 2.5, 2.5, 2.4]}, "highest_power_factor_over_relaxation_time_1e10_W_per_m_K2_s": {"300 K": 37, "600 K": 71, "900 K": 110}, "doping_at_that_power_factor_per_cm3": {"300 K": 4e+20, "600 K": 6e+20, "900 K": 1e+21}, "seebeck_coefficient_at_that_power_factor_microvolt_per_K": {"300 K": 148, "600 K": 171, "900 K": 169}, "gap_of_these_bands_eV": 1.85}, "ground_state": {"method": "r²SCAN", "program": "dft", "energy_above_hull_meV_per_atom": 0, "magnetic_order": "none"}, "notes_on_the_results": {"notes": ["The bands are r²SCAN's, corrected by a fit to HSE06's own levels at 50 k-points. Near the edges the fit misses a point that is left out of it by about 14 meV, on average.", "The bands have a gap of 1.85 eV, against a gap of 1.30 eV in r²SCAN with spin–orbit coupling.", "Within 0.3 eV of their top, the valence bands have maxima at a point near k = (0.82, 0.25, 0) (2 valleys), at a point near k = (0.37, 0, 0.02) (2 valleys, 0.05 eV lower), at Γ (one valley, 0.15 eV lower), at Γ (one valley, 0.18 eV lower) and further off at other points. Here k is in the reciprocal axes of the conventional cell. Valleys with a barrier of under 15 meV between them count as one.", "The undoped values hang on the gap, and the coefficient above all on the assumption that electrons and holes have the same relaxation time. At 900 K they hold only for a perfect crystal, since a real one's defects can outnumber so few carriers. At 900 K the coefficient can be tens of μV/K off, since the sums count no state over 18 kT from the Fermi level. At 300 and 600 K the gap is too wide for the sums to give them."], "on_the_method": {"known_error": "In our only tests with gaps over 1 eV in r²SCAN, on three oxides and TiCoSb, whose gaps reach 2.2 eV, it fell short of all 14 measured coefficients, typically by a third."}}, "run_times": {"this_property": ["r²SCAN+SOC single point with band energies, 13 runs (40 atoms, 32 k-points): from 24 s (bands at 8 k-points) to 80 s (bands at 72 k-points) on 16 vCPUs (AMD EPYC), summing to 12 min.", "Gaussian-process model of a hybrid's correction to the bands, 4 runs: 2 to 4 s each on 4 vCPUs, summing to 11 s.", "HSE06+SOC single point with band energies, 7 runs (40 atoms, 3×3×3 k-mesh, bands at 6 k-points, light settings): 3.9 to 5.2 min each on 16 vCPUs (AMD EPYC), summing to 32 min.", "BoltzTraP2, band interpolation and Boltzmann transport (40 atoms, 15 bands, 461 irreducible k-points): 16 s on 4 vCPUs (Intel Xeon).", "BoltzTraP2, band interpolation and search for valleys (40 atoms, 15 bands, 461 irreducible k-points): 12 s on 4 vCPUs (Intel Xeon).", "Together these used 12 vCPU-hours."]}}